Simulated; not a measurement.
{"step": "O3* → O2* + O*", "covered_by": "C2H5*, 3 in the cell, or 2.9 a nm²", "face": "Ru(0001)", "about": "Part of a network of reactions for the thermal atomic layer deposition of Ru on itself. The slab was cut from the crystal at rev-vdW-DF2's lattice (a = 2.711, c = 4.276 Å), and is 6.4 Å thick, with its lowest 50% of atoms held. In rev-vdW-DF2's tests of this slab with Cl, CO and an adatom, a finer k-mesh than the energies' moved an energy of adsorption by up to 0.01 eV (0.5%), a wider cell (where the site was the same) by 0.01 eV (0.6%), and more held layers by 0.07 eV (3.3%), where the percentages are of those energies' mean size.", "method": "Plane-wave PAW DFT in our DFT code. rev-vdW-DF2 made the structures and vibrations, from starts that learned potentials proposed, and r²SCAN+rVV10, optB88-vdW and RPBE are single points on those structures. optB88-vdW is close kin to rev-vdW-DF2, so their agreement shows little. RPBE has no dispersion, so it binds large fragments too weakly, to the slab and to each other. A star marks what is adsorbed. Energies are electronic, with no zero-point energy unless they say so. PET-MAD ran with D3 dispersion. The slab is Ru64, with its lowest 32 atoms held, in a cell of 1.02 nm² by 22.5 Å, with a dipole correction. Its k-mesh is 2×2 shifted for structures and 3×3 shifted for energies, which are extrapolated from a Gaussian smearing of 0.2 eV. Each energy had a search for lower electronic states. rev-vdW-DF2's also tested for a magnet, and the other methods have spin only where it found one. In a bond or a structure the slab's atoms are marked (s) and the layer's (l), and z is from the slab's highest atom under the layer alone. Atoms count as bonded within 1.22 times the sum of their covalent radii plus 0.1 Å, and hollows of different stacking aren't told apart. Wavenumbers are with the slab held still, so by the reduced mass the stretch of a bond to one of its atoms is too low, by up to about half where that atom is much the lighter. The layer is held still too, so the stretch of a heavy atom's bond to one of its light atoms can be several times too low. The layer's copies are spectators, and whatever the equation names is added to them. Every structure has that same count, which stay whole on the slab but are arranged anew, and its energy is taken against the layer alone, as its own search arranged it, which needn't be the lowest way. What is added can squeeze the spectators into the rest of a small cell, which can cost more than on a wide face at this coverage. Only a metal atom that is added, bare or in a complex, may bond to spectators, and not if one of its ligands is their like. Any other bond to one counts as another species, and so as another step. Whether such a layer would form, or last at a process's temperature, isn't tested here. Each reactant and product is at its lowest found, in a cell of its own with the whole layer. But O3* was sought by landing the free molecule, so a lower form may lie behind a barrier. A path may pass through such a form, and the values still count from the given one.", "the_layer_alone_in_rev-vdW-DF2": {"copies_by_their_bonds": {"C to 3 Ru; H to 1 Ru (×2)": 3}}, "search": "The learned potential PET-MAD began 18 scans and 40 guesses with the bonds half made, tried tops in 80 further arrangements of the spectators, and refined the lowest. DFT tried 2 of its lowest paths, and a lower one may exist. Moves between sites, of the spectators too, are taken to be faster than the step.", "known_errors": ["Against 15 barriers of small molecules on Ru, Rh, Ir and NiAl, derived from measurements (three are those of functionals that match molecular beams, one of them RPBE), the mean absolute error was 0.41 eV (46% of the mean size) in rev-vdW-DF2, 0.50 (55%) in r²SCAN+rVV10, 0.35 (39%) in optB88-vdW and 0.16 (18%) in RPBE. On average rev-vdW-DF2 put the 7 from the gas 0.56 eV (77%) too low, the 5 splittings on the surface 0.29 eV (31%) too low and the 3 recombinations 0.28 eV (22%) too high. In rev-vdW-DF2, 29 differences between them of over 0.2 eV (0.87 on average) were 58% off, and 86% had the right sign. So rev-vdW-DF2 missed our pass mark (0.2 eV and 25%, with differences under 50% off and 85% right in sign). RPBE met it. Trends between faces are barely tested. No measured case had a halogen, a precursor or a large ligand, or was on Mo or a silicide.", "That check is of clean faces. Among spectators only two values were checked, water's binding among O on Ru and CO's barrier to burning among O on Rh (with 0.44 of a layer, against the measured 0.5), and the mean absolute error was 0.18 eV (20% of the mean size) in rev-vdW-DF2, 0.33 (37%) in r²SCAN+rVV10, 0.18 (21%) in optB88-vdW and 0.27 (30%) in RPBE. These are too few for a pass.", "A lower arrangement may exist. A fragment that is no step's reactant has seldom had such a start.", "Of 161 random states and tops on covered faces, a search twice as long from another seed found one lower by over 0.1 eV for 29 (18%), by 1.12 eV at most, and only a higher one for 25. It found one for 1 of the 2 that had none.", "In 14 random cases with no spin in the narrower cells, VASP's r²SCAN+rVV10 gave the saddles' heights over their two ends within 0.008 eV of this program's on average (1.0% of their mean size), and 0.04 eV at worst."], "outcome": "On the lowest proposed path DFT found no saddle, and its start relaxed straight to the products. The top is no stationary point: DFT relaxed it with its reacting coordinates held where PET-MAD's path was highest, and with springs on any other bond within the adsorbate that was about to part.", "top_above_the_free_molecule_eV": {"covered": {"r²SCAN+rVV10": -3.45, "optB88-vdW": -3.42, "RPBE": -2.11, "signs": "agree"}}, "top_above_the_products_eV": {"covered": {"r²SCAN+rVV10": 3.69, "optB88-vdW": 3.32, "RPBE": 3.2}}, "entrance": "PET-MAD pressed the molecule through the layer onto the slab and lifted it off in several ways, and DFT relaxed only the highest point of the lowest one or two, with the height of its centre held and springs that keep its bonds from stretching far, which can raise it. A point whose layer then moved by over 0.8 Å is passed over, so the easiest way in may be lower. It lay 4.8 Å from the slab, and at -0.58 eV against the free molecule in rev-vdW-DF2. So no clear barrier over the gas was seen, but the potential may hide one further in. The layer moved by up to 0.6 Å in that relaxation, so a point further in may lie higher.", "rates": {"about": "By transition-state theory, at kT/h over the highest in free energy of the top and the two sides, with no tunnelling, diffusion or count of equivalent paths. Where two fragments meet, a constant is per site, and is to be multiplied by both coverages. The adsorbate's atoms vibrate harmonically on a rigid slab, with imaginary modes and those under 50 cm⁻¹ raised to that, which understates the entropy of what is loosely bound. They leave out the layer's own vibrations and the entropy of its arrangements. The reactants apart have no energy here, so no rise to them is counted.", "°C": [200, 300, 400], "backward": {"rev-vdW-DF2_zero_point_change_to_the_top_eV": -0.03, "rev-vdW-DF2_prefactor_over_the_top_at_300_°C_per_s": "1.8e+13", "log10_rate_constant_per_s": {"rev-vdW-DF2": [-23.6, -17.1, -12.6], "r²SCAN+rVV10": [-25.7, -18.9, -14.1], "optB88-vdW": [-21.8, -15.7, -11.3], "RPBE": [-20.5, -14.6, -10.4], "range": [5.2, 4.3, 3.7], "range_without_RPBE": [3.9, 3.2, 2.8]}}}, "in_rev-vdW-DF2": {"apart": {"O*": "O to 3 Ru", "O2*": "O to 1 Ru (×2)"}, "along_the_path": {"top": {"eV_against_the_top_on_the_structures_mesh": 0.0, "parting_O2–O3_Å": 1.47, "bonded": "O to 1 Ru; O to 2 Ru"}, "after": {"eV_against_the_top_on_the_structures_mesh": -2.97, "parting_O2–O3_Å": 3.0, "bonded": "O to 1 Ru; O to 2 Ru; O to 3 Ru"}}, "at_the_top": {"bonds_to_the_slab_Å": {"O1–Ru(s)": [1.99], "O3–Ru(s)": [2.1, 2.15]}, "own_bonds_Å": {"O1–O2": 1.41, "O2–O3": 1.47}, "bader_charge_e": -1.03, "bader_charges_e": {"O1": -0.45, "O2": -0.05, "O3": -0.53}, "work_function_eV": {"the_layer_alone": 4.01, "with_it": 4.51}, "wavenumbers_cm-1": "141i 77 150 192 311 352 413 571 755", "to_the_nearest_spectators_Å": ["O1–H(l) 2.74", "O1–H(l) 2.75", "O2–H(l) 3.34"], "structure_Å": "O1 0.00 0.00 1.90; O2 -0.47 -1.16 2.55; O3 -0.40 -2.31 1.64; Ru(s) -0.36 0.18 -0.05; Ru(s) 0.97 -2.22 -0.02; Ru(s) -1.65 -2.20 -0.04; H(l) -1.14 2.41 2.52; H(l) 1.36 2.39 1.86; H(l) -3.65 -2.17 2.52"}}, "notes": ["O3* has no energy on this layer, as no state was found in which both stay whole, with no bond between them that would count as another species."], "doubts": ["Some of these results are doubtful; see the notes after them."], "notes_on_the_results": {"doubts": ["In rev-vdW-DF2 5 of 8 starts of O2* didn't stay as they were. The lowest of those became 2 O*, 3.18 eV below the given state, which may be short-lived.", "On PET-MAD 9 of 56 starts of O2* broke up, so it may split where it reaches the slab, as most of those starts put it in a ready hole in the layer. Its state is only the lowest that stayed whole."]}, "run_times": ["a search for a fragment's layers with the learned potential PET-MAD (141 atoms): 2,943 s on 16 vCPUs (AMD EPYC).", "anneals by molecular dynamics, and relaxations with a learned potential, and not DFT (85 atoms): 95 s on one shared H100.", "relaxations with a learned potential, and not DFT (85 atoms): 4 s on one shared H100.", "rev-vdW-DF2 relaxation of a slab in our DFT code, 5 runs (85 atoms): 74 to 224 s each on 16 vCPUs (AMD EPYC, Intel Xeon).", "rev-vdW-DF2 single point on a slab in our DFT code, with a search for lower electronic states, 4 runs (85 to 88 atoms): 36 to 618 s each on 16 vCPUs (AMD EPYC, Intel Xeon).", "a search for a fragment's poses with the learned potential PET-MAD (67 atoms): 125 s on 16 vCPUs (AMD EPYC).", "a search for a fragment's poses among spectators with the learned potential PET-MAD (88 atoms): 1,097 s on 16 vCPUs (Intel Xeon).", "a search for a step's saddles with the learned potential PET-MAD (88 atoms): 1,956 s on 16 vCPUs (Intel Xeon).", "rev-vdW-DF2 search for a saddle and its ends in our DFT code, with the learned potential PET-MAD choosing the steps (88 atoms): 2,482 s on 16 vCPUs (AMD EPYC).", "r²SCAN+rVV10 single point on a slab in our DFT code, with a search for lower electronic states, 2 runs (85 to 88 atoms): 134 to 164 s each on 16 vCPUs (AMD EPYC).", "optB88-vdW single point on a slab in our DFT code, with a search for lower electronic states, 2 runs (85 to 88 atoms): 73 to 195 s each on 16 vCPUs (Intel Xeon).", "RPBE single point on a slab in our DFT code, with a search for lower electronic states, 2 runs (85 to 88 atoms): 41 to 54 s each on 16 vCPUs (AMD EPYC, Intel Xeon).", "rev-vdW-DF2 force constants of an adsorbate by finite differences in our DFT code (88 atoms): 217 s on 16 vCPUs (AMD EPYC)."]}